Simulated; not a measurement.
{"formula": "SrMg14VO16", "space_group": "Pmmm", "property": "lattice thermal conductivity", "of": {"temperature_K": 600}, "method": {"name": "the phonons' Boltzmann equation with three-phonon, four-phonon and isotope scattering but none by spins, and wave-like tunnelling between branches, on forces from r²SCAN+U", "program": "The DFT code, phono3py 4.13 and FourPhonon 1.3, with our own scripts for the force constants", "known_error": "In our tests near 300 K, some in PBEsol, crystals that were too anharmonic for this method or had imaginary modes came out at 0.3 to 4 times the measured value."}, "notes": ["Sr and Mg are ordered here on sites with like surroundings, over which a real sample may mix them at random. The conductivity is the ordered model's. Scattering by disorder is left out, so the disordered alloy's may be several times lower, above all where it mixes unlike masses.", "The forces are those of the antiferromagnetic state that was calculated, at 0 K. Heat that the spins carry is left out, and so is their scattering of phonons. That scattering would lower the lattice's part, above all where the spins are disordered. In our test at 300 K, MnF₂, MnO and MnTe, and NiO and Fe₂O₃ with a U, came out at 0.7 to 1.4 times their measured conductivities, but Cr₂O₃ at 3.4 times.", "An element's sites are numbered in the order in which the structure lists them.", "Wavevectors q are in the reciprocal axes of the conventional cell.", "The remaining notes are on the crystal's structure and ground state.", "In our tests on oxides, the gap in r²SCAN with a U missed measured ones by 0.5 eV on average, and was about as often too wide as too narrow.", "r²SCAN+U can choose the wrong magnetic order, or give one to a crystal that really has none."], "caution": "Some of these results are doubtful; see the notes after them.", "structure": {"cell": {"a": 4.341, "b": 8.545, "c": 8.62}, "sites": [["Sr", "1a", 0, 0, 0], ["Mg", "1e", 0, 0.5, 0], ["Mg", "1g", 0, 0.5, 0.5], ["Mg", "2o", 0.5, 0.2595, 0], ["Mg", "2p", 0.5, 0.2517, 0.5], ["Mg", "2s", 0.5, 0, 0.2583], ["Mg", "2t", 0.5, 0.5, 0.2514], ["Mg", "4u", 0, 0.2556, 0.255], ["V", "1c", 0, 0, 0.5], ["O", "1b", 0.5, 0, 0], ["O", "1d", 0.5, 0, 0.5], ["O", "1f", 0.5, 0.5, 0], ["O", "1h", 0.5, 0.5, 0.5], ["O", "2m", 0, 0.2725, 0], ["O", "2n", 0, 0.2569, 0.5], ["O", "2q", 0, 0, 0.2655], ["O", "2r", 0, 0.5, 0.2548], ["O", "4v", 0.5, 0.25, 0.2507]], "relaxed_in": "r²SCAN+U (U = 1 eV on V)", "starting_structure": "a calculated one from the Materials Project"}, "values": {"conductivity_W_per_m_K": null}, "ground_state": {"method": "r²SCAN+U", "program": "dft", "energy_above_hull_meV_per_atom": 112, "magnetic_order": "antiferromagnetic"}, "notes_on_the_results": {"notes": ["The conductivity isn't settled, since at 600 K the calculated widths of its phonons are on average 14.5% of their frequencies, and we trust this perturbation theory only up to 8%. The fitted force constants give no imaginary phonon.", "The solution itself came to 2.40 W/(m K), as a mean over directions. That and the figures below may be far off, and count as no values. In our tests, crystals that were too anharmonic mostly came out at 0.4 to 0.9 times their measured conductivities, but CuI at 4 times. The force constants were fitted to the forces in 22 randomly displaced supercells, with Born charges found by perturbation theory with PBEsol+U, on the crystal as relaxed in that, with a U of 2.4 eV on V.", "By direction, the solution came to 1.96 W/(m K) along a, 2.61 along b and 2.64 along c.", "The heat capacity is 3.86 MJ/(m³ K). In displacements as large as classical thermal motion's, the cubic forces are 18% of the harmonic ones. The strongest bonds set that figure, which says little of a loosely held atom. Over all the modes, most of which carry little heat, the phonons' widths are on average 14.5% of their frequencies. Four-phonon collisions make 14% of the scattering of those that carry the heat.", "Half of the heat is carried by phonons below 92 cm⁻¹, and nine tenths below 436, in a spectrum that reaches 809. Half is carried by free paths of over 8.1 nm, in modes that hold 0.15% of the heat capacity. Half is carried by phonons that are faster than 5.3 km/s, and half by those that live longer than 1.2 ps. These medians follow whichever modes still carry the heat, so more scattering can raise them.", "By frequency, in steps of 100 cm⁻¹ from zero, the shares of the heat are 51, 18, 11, 7, 7 and 3%, with 3% above 600. By branch, counted from the lowest at each wavevector, the first 6 carry 1, 46, 4, 2, 11 and 1%, and the other 90 together 35%.", "These are the 8 modes with the largest shares of the heat on this mesh of 225 wavevectors, each with its number of equivalent wavevectors, its frequency, speed and lifetime, and their joint share: branch 2 at q = (0, 0, 1/5), ×2, 43 cm⁻¹, 5.4 km/s, 34 ps, 17.0%; branch 2 at q = (0, 1/5, 0), ×2, 44 cm⁻¹, 5.5 km/s, 27 ps, 14.5%; branch 2 at q = (0, 1/5, 1/5), ×4, 62 cm⁻¹, 5.4 km/s, 11 ps, 9.8%; branch 5 at q = (1/9, 1/5, 0), ×4, 103 cm⁻¹, 8.6 km/s, 1.1 ps, 2.6%; branch 5 at q = (1/9, 1/5, 1/5), ×8, 126 cm⁻¹, 8.7 km/s, 0.61 ps, 2.5%; branch 5 at q = (1/9, 0, 0), ×2, 71 cm⁻¹, 7.9 km/s, 1.2 ps, 1.5%; branch 2 at q = (0, 0, 2/5), ×2, 82 cm⁻¹, 4.5 km/s, 5.9 ps, 1.5%; branch 5 at q = (1/9, 0, 1/5), ×4, 102 cm⁻¹, 8.5 km/s, 0.54 ps, 1.2%. The modes nearest Γ also stand for the longer waves that the mesh misses, so their shares, and those of the lowest frequencies, depend on the mesh.", "It would be 14% higher without four-phonon scattering, the same with one isotope of each element, and the same by relaxation times, which treat every collision as resisting the flow. Tunnelling between modes gives 50% of it, or 1.2 W/(m K), which is left out of the shares of the heat above. Our own correction for the longest sound waves, which phono3py's mesh samples poorly, gives 9% of the conductivity. In grains of 100 nm, whose walls scatter every phonon, it is 2.06 W/(m K), or 86% as much. That includes 1.2 W/(m K) of tunnelling, which was calculated again with the walls' scattering added to the modes' widths. Of the heat in those grains, tunnelling aside, half is carried below 155 cm⁻¹ and nine tenths below 474, and the lowest three branches carry 32%. With tunnelling, the conductivity within such a grain is 1.93 W/(m K) along a, 2.15 along b and 2.10 along c. Tunnelling isn't calculated again for the mean values without four-phonon scattering and with one isotope of each element, but is held at 1.2 W/(m K).", "By the fitted force constants, the lowest optical mode at Γ is 42 cm⁻¹, moving the atoms mostly along b, with 52% of its kinetic energy on O (42% on O1), 32% on Sr and 14% on Mg; and the lowest mode of the waves that double the cell, at q = (0, 0, 1/2), is 39 cm⁻¹, moving the atoms mostly along b, with 43% of its kinetic energy on Sr, 39% on O (29% on O1) and 18% on Mg. Under 40 cm⁻¹ the fit can be off by tens of cm⁻¹, and can hide a weak instability. A mode can be low because its atoms are heavy, so these shares needn't show which atom is held most loosely.", "At 600 K its phonons are strongly damped. Heat then also shifts their frequencies, which is left out, and can change the value by a third or more. This cell is nearly made up of copies of a smaller one, whose branches it folds together, so tunnelling's share isn't settled. In our test, on structures that a learned potential relaxed and with its forces, practically pure MgO, Si and AlN in cells of 16 to 64 atoms got 11 to 25% less conductivity than in their own cells, and up to 22% of it counted as tunnelling, against under 1%.", "A separate calculation of its harmonic spectrum, by frozen waves, found no imaginary mode at its own wavevectors.", "The remaining notes are on the crystal's structure and ground state.", "The lowest calculated mixture of competing phases rests on the fitted energy of V, with which that metal's compounds are usually off by 0.1 eV for each of its atoms, and seldom by over 0.3. Alloys and other metal-rich compounds of V are left out in r²SCAN+U, and one of them might lower the mixture."]}, "run_times": {"this_property": ["Drawing of randomly displaced supercells: 6 s on 4 vCPUs (Intel Xeon).", "r²SCAN+U single point, 26 runs (spin-polarised): from 48 s (192 atoms, 4 k-points) to 10 min (320 atoms, 9 k-points) on 16 vCPUs, summing to 89 min.", "PBEsol+U single point, 2 runs (64 atoms, spin-polarised): 24 s (3×3×3 k-mesh) and 39 s (81 k-points) on 16 vCPUs (Intel Xeon).", "PBEsol+U relaxation (64 atoms, 3×3×3 k-mesh, spin-polarised, 5 steps): 21 s on 16 vCPUs (AMD EPYC).", "PBEsol+U single point with band energies, 2 runs (64 atoms, 81 k-points, spin-polarised): 35 s (bands at 8 k-points) and 51 s (bands at 33 k-points) on 16 vCPUs (AMD EPYC).", "PBEsol+U DFPT permittivity and Born charges with their ground state (64 atoms, 45 k-points, further k-points of its own for the field's response, spin-polarised): 5.3 min on 16 vCPUs (AMD EPYC).", "phono3py and FourPhonon, phonon Boltzmann transport with three-phonon scattering and randomly sampled four-phonon processes, after a fit of force constants to given forces (32 atoms, 225 three-phonon q-points): 7.0 min on 16 vCPUs (AMD EPYC).", "Together these used 28 vCPU-hours."]}}